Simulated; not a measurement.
{"series": "The electrons' wind on atoms that jump 2.83 Å into a vacancy of Al", "what_changes": "the jumping element", "about": "These values are gathered from the members' own records, and the series may have further members that aren't given here. A pair of members is compared in the methods that have both. The methods disagree on it if two put it in opposite orders, each by more than any stated margin, and it's otherwise too close to tell if one is within that margin. Signs are counted likewise. A percentage is null where the mean size is within the margin. Agreement between methods doesn't show that they're right.", "quantities": [{"quantity": "the wind's coefficient K, in µΩ·cm, for a current along the jump", "methods_and_checks": ["By our own script, with one relaxation time, on Hamiltonians from plane-wave PAW DFT, for a named jump into a vacancy in the bulk. K is the current's work over the whole jump, divided by the jump's length, the charge e and the current density. It's negative where the atom is pushed along the electrons' flow, towards the anode, and K over the metal's resistivity is the wind's part of this jump's effective charge Z*. The field's direct force isn't in it. An element's measured Z* combines all the jumps that carry it through the crystal, and a solute's also has the flow of vacancies around it. This method missed its lab check. Against 14 firmly measured effective charges times resistivities, nearly all in noble or simple metals, the main method had the wrong sign in 1 (sodium, whose cold cell distorted), and erred by a factor of 1.7 on average, with a wrong sign counted as tenfold. Against 14 less certain ones it had the wrong sign in 4, and the factor was 3.3. In transition metals its sign was wrong in 3 of 4. Most measurements include the direct force, and laboratories differ severalfold. We found none for Ru, Mo, Rh, Ir, W or a compound."], "members": [{"member": "Mg", "r²SCAN": 4.0, "PBEsol": 4.0, "RPBE": 5.0, "LAK": 3.0}, {"member": "Al", "r²SCAN": -81.0, "PBEsol": -84.0, "RPBE": -90.0, "LAK": -80.0}, {"member": "Si", "r²SCAN": -295.0, "PBEsol": -293.0, "RPBE": -308.0, "LAK": -290.0}, {"member": "Ti", "r²SCAN": -710.0, "PBEsol": -730.0, "RPBE": -704.0, "LAK": -709.0}, {"member": "V", "note": "The band itself, on fewer k-points, had its top at 1.70 eV. The search found moments, which the wind's runs have, but the path was relaxed without them.", "r²SCAN": -817.0, "PBEsol": -1093.0, "RPBE": -959.0}, {"member": "Cr", "note": "The functionals differ widely here. A magnetic defect's scattering depends on how near each puts its spin-split levels to the Fermi level, so the first one's value is no surer than the others'.", "r²SCAN": -302.0, "PBEsol": -455.0, "RPBE": -372.0}, {"member": "Mn", "note": "The functionals differ widely here. A magnetic defect's scattering depends on how near each puts its spin-split levels to the Fermi level, so the first one's value is no surer than the others'.", "r²SCAN": -237.0, "PBEsol": -375.0, "RPBE": -302.0}, {"member": "Fe", "note": "The functionals differ widely here. A magnetic defect's scattering depends on how near each puts its spin-split levels to the Fermi level, so the first one's value is no surer than the others'.", "r²SCAN": -489.0, "PBEsol": -730.0, "RPBE": -631.0}, {"member": "Co", "note": "In r²SCAN the atom's d shell abruptly changes its filling, so K is rough. The straight line between two Hamiltonians is an assumption, and these runs can't say whether a real atom has such states. The functionals differ widely here. A magnetic defect's scattering depends on how near each puts its spin-split levels to the Fermi level, so the first one's value is no surer than the others'.", "r²SCAN": -438.0, "PBEsol": -663.0, "RPBE": -712.0}, {"member": "Ni", "note": "The path bends 0.7 Å off the straight line.", "r²SCAN": -264.0, "PBEsol": -268.0, "RPBE": -269.0, "LAK": -269.0}, {"member": "Cu", "r²SCAN": -91.0, "PBEsol": -93.0, "RPBE": -90.0, "LAK": -88.0}, {"member": "Zn", "r²SCAN": -68.0, "PBEsol": -73.0, "RPBE": -73.0, "LAK": -61.0}, {"member": "Ga", "r²SCAN": -138.0, "PBEsol": -145.0, "RPBE": -149.0, "LAK": -128.0}, {"member": "Ge", "r²SCAN": -292.0, "PBEsol": -292.0, "RPBE": -301.0, "LAK": -283.0}, {"member": "Zr", "r²SCAN": -709.0, "PBEsol": -732.0, "RPBE": -708.0, "LAK": -703.0}, {"member": "Nb", "r²SCAN": -1220.0, "PBEsol": -1237.0, "RPBE": -1229.0, "LAK": -1215.0}, {"member": "Mo", "r²SCAN": -1536.0, "PBEsol": -1533.0, "RPBE": -1550.0, "LAK": -1540.0}, {"member": "Ru", "note": "The path bends 0.6 Å off the straight line.", "r²SCAN": -882.0, "PBEsol": -910.0, "RPBE": -923.0, "LAK": -884.0}, {"member": "Rh", "note": "The path bends 0.6 Å off the straight line.", "r²SCAN": -502.0, "PBEsol": -523.0, "RPBE": -522.0, "LAK": -499.0}, {"member": "Pd", "r²SCAN": -236.0, "PBEsol": -245.0, "RPBE": -235.0, "LAK": -230.0}, {"member": "Ag", "r²SCAN": -86.0, "PBEsol": -91.0, "RPBE": -83.0, "LAK": -77.0}, {"member": "In", "r²SCAN": -81.0, "PBEsol": -91.0, "RPBE": -91.0, "LAK": -69.0}, {"member": "Sn", "r²SCAN": -174.0, "PBEsol": -183.0, "RPBE": -188.0, "LAK": -159.0}, {"member": "Sb", "r²SCAN": -309.0, "PBEsol": -306.0, "RPBE": -317.0, "LAK": -301.0}, {"member": "Hf", "r²SCAN": -642.0, "PBEsol": -656.0, "RPBE": -624.0, "LAK": -623.0}, {"member": "Ta", "r²SCAN": -1132.0, "PBEsol": -1141.0, "RPBE": -1121.0, "LAK": -1111.0}, {"member": "W", "r²SCAN": -1515.0, "PBEsol": -1502.0, "RPBE": -1511.0, "LAK": -1509.0}, {"member": "Re", "note": "Even the cell's outer half moves by 0.06 Å (rms), so the strain fills the cell. ", "r²SCAN": -1528.0, "PBEsol": -1514.0, "RPBE": -1542.0, "LAK": -1564.0}, {"member": "Ir", "note": "The path bends 0.7 Å off the straight line.", "r²SCAN": -650.0, "PBEsol": -675.0, "RPBE": -680.0, "LAK": -655.0}, {"member": "Pt", "note": "The path bends 0.6 Å off the straight line.", "r²SCAN": -373.0, "PBEsol": -386.0, "RPBE": -379.0, "LAK": -375.0}], "agreement": {"margin": 20.0, "all methods": {"on_each_member's_sign": {"agree": 29, "disagree": 0, "too_close_to_tell": 1}, "on_each_pair's_order": {"agree": 395, "disagree": 12, "too_close_to_tell": 28}}, "PBEsol against r²SCAN": {"on_each_member's_sign": {"agree": 29, "disagree": 0, "too_close_to_tell": 1}, "on_each_pair's_order": {"agree": 399, "disagree": 9, "too_close_to_tell": 27}, "mean_difference": -40.7, "mean_absolute_difference_as_percent_of_the_mean_size": 8.2, "mean_absolute_difference_in_changes_between_members_as_percent_of_their_mean_size": 13.4}, "RPBE against r²SCAN": {"on_each_member's_sign": {"agree": 29, "disagree": 0, "too_close_to_tell": 1}, "on_each_pair's_order": {"agree": 400, "disagree": 6, "too_close_to_tell": 29}, "mean_difference": -28.8, "mean_absolute_difference_as_percent_of_the_mean_size": 6.1, "mean_absolute_difference_in_changes_between_members_as_percent_of_their_mean_size": 9.8}, "LAK against r²SCAN": {"on_each_member's_sign": {"agree": 24, "disagree": 0, "too_close_to_tell": 1}, "on_each_pair's_order": {"agree": 283, "disagree": 0, "too_close_to_tell": 17}, "mean_difference": 3.64, "mean_absolute_difference_as_percent_of_the_mean_size": 1.5, "mean_absolute_difference_in_changes_between_members_as_percent_of_their_mean_size": 1.9}}}]}